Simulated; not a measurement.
{"formula": "RbCaVF6", "space_group": "Imma", "property": "refractive index and optical absorption", "method": {"name": "r²SCAN+U by independent particles, moved to HSE06's gap, without excitons, local fields, phonons or spin–orbit coupling", "program": "dft", "known_error": "We have no test on magnets, and in our tests on 54 other crystals with direct gaps over 1.2 eV, it missed the refractive index measured below the gap by 3% on average."}, "notes": ["In a magnet one shift for all transitions is crude, and those within an ion's own shell, which colour many such crystals, are missing.", "The onsets share the error of HSE06's gap. In our tests on 44 magnetic insulators of 3d metals, HSE06 missed the measured gap, mostly an edge of absorption, by 0.7 eV on average, and was usually too wide.", "Coordinates of k are in the reciprocal axes of the conventional cell.", "The remaining notes are on the crystal's structure and ground state.", "In our tests on five chlorides and bromides, the gap in r²SCAN with a U was up to 1.5 eV too narrow. We have tested no fluoride, whose gap may be several eV too narrow.", "r²SCAN+U can choose the wrong magnetic order, or give one to a crystal that really has none."], "caution": "The crystal's structure or ground state is in some doubt; see the notes after the results.", "structure": {"cell": {"a": 7.408, "b": 7.526, "c": 10.106}, "sites": [["Rb", "4e", 0, 0.25, 0.5997], ["Ca", "4a", 0, 0, 0], ["V", "4c", 0.25, 0.25, 0.25], ["F", "4e", 0, 0.25, 0.1785], ["F", "4e", 0, 0.25, 0.8873], ["F", "16j", 0.2216, 0.0705, 0.3815]], "relaxed_in": "r²SCAN+U (U = 1 eV on V)", "starting_structure": "a calculated one from the Alexandria database"}, "values": {"refractive_index_at_long_wavelengths": 1.46, "electronic_permittivity": 2.14, "refractive_index_at_589_nm": 1.47, "refractive_index_at_589_nm_by_polarisation": {"along a": 1.44, "along b": 1.49, "along c": 1.49}, "birefringence_at_long_wavelengths": 0.047, "birefringence_at_589_nm": 0.05, "abbe_number": 77, "onset_of_direct_absorption_at_1_per_μm_eV": 6.05, "onset_above_band_gap_eV": 2.42, "onset_of_direct_absorption_at_10_per_μm_eV": 7.4, "direct_absorption_at_589_nm_per_μm": 0, "efficiency_of_an_ideal_solar_cell_0.5_μm_thick_by_direct_absorption_percent": 0.0}, "ground_state": {"method": "r²SCAN+U", "program": "dft", "energy_above_hull_meV_per_atom": 31, "magnetic_order": "ferromagnetic", "kind_of_order_is_decided_in_this_method": false}, "notes_on_the_results": {"notes": ["Every transition is moved up by 1.75 eV, which makes the least direct gap 3.63 eV, as in HSE06. That is also its band gap.", "The transition across r²SCAN+U's least direct gap, at the zone-boundary point k = (0, 0, 1), is forbidden or nearly so: its Kane energy 2|p|²/m is under 0.01 eV. No transition at that point up to 3.0 eV higher has a mean Kane energy of 1 eV.", "Direct absorption that is under 1 per μm, but can still matter in a thick piece, begins at the least direct gap of 3.63 eV.", "Some polarisation reaches 1 per μm at 5.89 eV, and each has done so by 7.05 eV. But they don't all reach it at once until 7.37 eV. By axis, it is first reached at 5.89 eV along a, 7.04 eV along b and 7.01 eV along c.", "Up to 11 eV, the mean ε₂, smoothed by 0.1 eV, has peaks of 0.63 at 7.8 eV and 1.8 at 10.7 eV.", "The remaining notes are on the crystal's structure and ground state.", "The magnetic order is undecided, since the lowest states are too close to rank with confidence.", "The gap depends on the order: in r²SCAN+U and on the same k-points, another state, with opposed spins and no net moment, has a gap that is 0.06 eV wider."]}, "run_times": {"this_property": ["HSE06 single point with band energies (18 atoms, 3×3×3 k-mesh, bands at 5 k-points, spin-polarised): 58 s on 16 vCPUs (Intel Xeon).", "r²SCAN+U single point with independent-particle optics (18 atoms, 144 k-points, 72-point k-mesh for the optics, 155 bands, k·p interpolation between the k-points, spin-polarised): 71 s on 16 vCPUs (Intel Xeon).", "r²SCAN+U single point with independent-particle optics (18 atoms, 144 k-points, 1 k-point for the optics, 47 empty bands, spin-polarised): 35 s on 16 vCPUs (Intel Xeon).", "Together these used 44 vCPU-minutes."]}}